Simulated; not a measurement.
{"material": "amorphous SiTiO₄ on Si", "family": "amorphous insulators on silicon, germanium and other cubic channels", "design": {"channel": "Si", "host": "Si", "guest": "Ti", "share": 0.5, "nitrogen": 0}, "what": "one periodic stack of amorphous SiTiO₄ and Si(001), with two interfaces", "formula": "Ti20O96Si108", "method": "A stack is periodic, with two abrupt interfaces on Si(001), and has no native oxide, interlayer, hydrogen or fixed charge. The insulator has just enough extra anions to take the electrons of the faces' cut bonds. The insulator was melted and quenched between the faces by the learned potential PET-MAD, with every mass set to 25 u, under restraints that keep the channel whole, its back bonds free of anions, the anions apart and the film unpolarised. Then r²SCAN relaxed it for up to about eight steps at one k-point, with the channel's inner planes held, and lined up the two sides by the potentials at their atoms. The insulator's edges are medians over 6 cells of the glass alone, which PET-MAD quenched and r²SCAN relaxed. They are from PBE0 with 1/ε∞ of exact exchange, in one snapshot of PET-MAD's zero-point and 300 K vibrations. The channel's edges are HSE06's at r²SCAN's lattice, with the valence edge raised as spin–orbit coupling raises r²SCAN's. The code is our DFT code, but for the channel's lattice and spin–orbit shift and the glass's ε∞, which are VASP's.", "check_against_measurements": {"summary": "This method failed its check, against internal photoemission from one group on 12 channels and photoemission from seven groups on silicon. Between channels, a change in the insulator's conduction edge over the channel's valence edge was 0.68 eV off (root mean square), where 0.5 was allowed and predicting no change gives 0.70. A change of insulator was 0.69 eV off for electrons, against 0.64, and 0.87 for holes, against 0.92. Without silica, both were about twice as far off as predicting no change. Against internal photoemission, the conduction edges of insulators other than silica lay 0.5 eV too low on silicon, on average, and 0.5 eV too high on germanium. Barriers for holes were 0.7 eV too high on average, and Al₂O₃'s and HfO₂'s on silicon 0.9 to 2.3 eV too high. Nine of the alloy channels weren't compared, SiGe among them. The channel's gap, which the barrier for electrons subtracts, is unchecked, as are the density, the permittivity and the bonds.", "properties": {}}, "caveats": ["The potential feels no long-range field, and it sets where the ions near the interface end up, and so the interface's dipole. Melting eight pairs again in r²SCAN moved their mean barriers by up to 0.7 eV, and the standard errors leave that out.", "A stack has a gap if r²SCAN gives it over 0.3 eV at its one k-point. The others are averaged in, and the mean is unsound if they are the majority.", "By our own rule, a cell is partly crystallised if its cations' strongest Bragg peak is over half a perfect crystal's. Glassy ones have 0.15 to 0.4 of it, and some lie between.", "The hybrid's gaps of these glasses can miss those of real films by about 2 eV either way. Silica's is 9.9 eV against a measured 8.9 (Afanas'ev and Stesmans, 2000)."], "against_photoemission": "This very pair wasn't compared. In the check's Si₀.₆Hf₀.₄O₂ on Si, the insulator's conduction edge over the channel's valence edge is 0.28 eV above one group's measured value, and the barrier for holes is 1.22 eV above one group's measured value. In the check's SiO₂ on Si, the insulator's conduction edge over the channel's valence edge is 0.11 eV below the median of 3 series of measurements (whose values span 0.2 eV), and the barrier for holes is 1.13 eV above the median of 5 series of measurements (whose values span 0.5 eV). In the check's TiO₂ on Si, the barrier for holes is 1.13 eV above one group's measured value. This design may miss by another amount.", "this_stack": {"electron_barrier_ev": null, "hole_barrier_ev": null, "r2scan_gap_at_one_k_point_ev": 0.126}, "mean_of_all_stacks": {"electron_barrier_ev": null, "hole_barrier_ev": null, "percent_with_a_gap": 40.0}, "partly_crystallised": false, "strongest_bragg_peak_of_the_cations": 0.2, "mean_atom_of_the_channel_faces": {"bonds_to_insulator_anions": 2.0, "bonds_to_insulator_cations": 0.062, "bonds_along_the_face": 0.0, "share_with_under_four_bonds": 0.0}, "largest_force_left_ev_angstrom": 0.041, "quench_ps": 13.8, "structure_from_learned_potential": {"lattice_angstrom": [[10.88, 0.0, 0.0], [0.0, 10.88, 0.0], [0.0, 0.0, 32.374]], "sites_fractional": [["Si", 0.0225, 0.023, 0.4178], ["Si", 0.2473, 0.2066, 0.4246], ["Si", 0.991, 0.4789, 0.4237], ["Si", 0.2662, 0.7816, 0.4232], ["Si", 0.4857, 0.9766, 0.4177], ["Si", 0.7815, 0.2753, 0.4188], ["Si", 0.5282, 0.5265, 0.4226], ["Si", 0.7351, 0.7314, 0.4174], ["Si", 0.1382, 0.3681, 0.3843], ["Si", 0.3791, 0.1178, 0.3756], ["Si", 0.1272, 0.8771, 0.3774], ["Si", 0.3731, 0.6274, 0.383], ["Si", 0.6279, 0.3782, 0.3801], ["Si", 0.8815, 0.1311, 0.3767], ["Si", 0.6284, 0.8725, 0.3764], ["Si", 0.8837, 0.6209, 0.3797], ["Si", 0.009, 0.2558, 0.3368], ["Si", 0.2501, 0.9992, 0.3344], ["Si", 0.0012, 0.7499, 0.3368], ["Si", 0.2519, 0.4994, 0.3395], ["Si", 0.5028, 0.2526, 0.3372], ["Si", 0.7526, 0.0031, 0.3365], ["Si", 0.4969, 0.748, 0.3367], ["Si", 0.7524, 0.5013, 0.3367], ["Si", 0.125, 0.125, 0.2941], ["Si", 0.375, 0.375, 0.2941], ["Si", 0.125, 0.625, 0.2941], ["Si", 0.375, 0.875, 0.2941], ["Si", 0.625, 0.125, 0.2941], ["Si", 0.875, 0.375, 0.2941], ["Si", 0.625, 0.625, 0.2941], ["Si", 0.875, 0.875, 0.2941], ["Si", 0.0, 0.0, 0.252], ["Si", 0.25, 0.25, 0.252], ["Si", 0.0, 0.5, 0.252], ["Si", 0.25, 0.75, 0.252], ["Si", 0.5, 0.0, 0.252], ["Si", 0.75, 0.25, 0.252], ["Si", 0.5, 0.5, 0.252], ["Si", 0.75, 0.75, 0.252], ["Si", 0.125, 0.375, 0.21], ["Si", 0.375, 0.125, 0.21], ["Si", 0.125, 0.875, 0.21], ["Si", 0.375, 0.625, 0.21], ["Si", 0.625, 0.375, 0.21], ["Si", 0.875, 0.125, 0.21], ["Si", 0.625, 0.875, 0.21], ["Si", 0.875, 0.625, 0.21], ["Si", 0.0, 0.25, 0.168], ["Si", 0.25, 0.0, 0.168], ["Si", 0.0, 0.75, 0.168], ["Si", 0.25, 0.5, 0.168], ["Si", 0.5, 0.25, 0.168], ["Si", 0.75, 0.0, 0.168], ["Si", 0.5, 0.75, 0.168], ["Si", 0.75, 0.5, 0.168], ["Si", 0.125, 0.125, 0.126], ["Si", 0.375, 0.375, 0.126], ["Si", 0.125, 0.625, 0.126], ["Si", 0.375, 0.875, 0.126], ["Si", 0.625, 0.125, 0.126], ["Si", 0.875, 0.375, 0.126], ["Si", 0.625, 0.625, 0.126], ["Si", 0.875, 0.875, 0.126], ["Si", 0.9986, 0.0021, 0.0831], ["Si", 0.2464, 0.253, 0.0826], ["Si", 0.9956, 0.5052, 0.0825], ["Si", 0.254, 0.7447, 0.0865], ["Si", 0.493, 0.0079, 0.0868], ["Si", 0.75, 0.2521, 0.083], ["Si", 0.5024, 0.4977, 0.0828], ["Si", 0.7537, 0.749, 0.0832], ["Si", 0.1206, 0.3794, 0.0407], ["Si", 0.3733, 0.1274, 0.0416], ["Si", 0.1315, 0.8703, 0.0469], ["Si", 0.3748, 0.6234, 0.0425], ["Si", 0.6295, 0.3793, 0.0387], ["Si", 0.8765, 0.1299, 0.0397], ["Si", 0.6217, 0.8838, 0.0492], ["Si", 0.8758, 0.6315, 0.0363], ["Si", 0.9784, 0.2788, 0.9968], ["Si", 0.2729, 0.9701, 0.0045], ["Si", 0.0359, 0.7392, 0.9995], ["Si", 0.2294, 0.5216, 0.9998], ["Si", 0.5175, 0.2308, 0.0003], ["Si", 0.7198, 0.021, 0.0054], ["Si", 0.4859, 0.777, 0.0083], ["Si", 0.7693, 0.4878, 0.9931], ["Ti", 0.2737, 0.575, 0.6999], ["Ti", 0.1889, 0.5596, 0.6067], ["Si", 0.4572, 0.8956, 0.7325], ["O", 0.5073, 0.8746, 0.6856], ["Ti", 0.2731, 0.3132, 0.5546], ["O", 0.8355, 0.5766, 0.7572], ["O", 0.6022, 0.6211, 0.799], ["O", 0.3939, 0.4586, 0.7142], ["O", 0.0906, 0.6436, 0.7121], ["O", 0.6235, 0.1282, 0.9868], ["O", 0.0172, 0.2316, 0.8703], ["O", 0.3339, 0.2845, 0.6083], ["O", 0.2554, 0.6416, 0.7625], ["Si", 0.2831, 0.187, 0.6406], ["Si", 0.4133, 0.3113, 0.715], ["Si", 0.703, 0.6741, 0.8339], ["Ti", 0.3977, 0.6595, 0.7991], ["O", 0.4884, 0.4789, 0.4681], ["O", 0.9315, 0.7944, 0.6798], ["O", 0.9557, 0.4095, 0.8037], ["Ti", 0.1566, 0.9845, 0.7299], ["O", 0.3224, 0.9432, 0.7163], ["Ti", 0.4473, 0.7013, 0.583], ["O", 0.1917, 0.825, 0.9025], ["Ti", 0.5732, 0.6302, 0.9264], ["O", 0.872, 0.9798, 0.728], ["O", 0.0832, 0.6809, 0.6281], ["O", 0.6383, 0.4521, 0.5345], ["Ti", 0.3875, 0.1099, 0.7814], ["O", 0.9325, 0.046, 0.6534], ["O", 0.5617, 0.9548, 0.8353], ["O", 0.7398, 0.9038, 0.6607], ["O", 0.576, 0.7229, 0.9737], ["O", 0.791, 0.2273, 0.5438], ["Si", 0.0203, 0.1622, 0.6665], ["Ti", 0.3029, 0.9795, 0.5678], ["Ti", 0.3008, 0.8798, 0.659], ["O", 0.1294, 0.1166, 0.4345], ["O", 0.914, 0.4573, 0.5347], ["O", 0.3471, 0.8324, 0.6022], ["O", 0.4196, 0.1504, 0.8369], ["O", 0.9577, 0.9655, 0.4585], ["Ti", 0.6745, 0.5639, 0.7482], ["O", 0.4971, 0.4835, 0.9207], ["O", 0.7442, 0.805, 0.8142], ["O", 0.3232, 0.7148, 0.678], ["O", 0.6409, 0.4022, 0.7584], ["O", 0.236, 0.058, 0.7768], ["Ti", 0.3459, 0.3418, 0.8317], ["O", 0.0298, 0.0189, 0.9083], ["O", 0.3551, 0.5822, 0.6024], ["O", 0.4809, 0.6364, 0.5321], ["O", 0.3395, 0.7515, 0.8394], ["Si", 0.4816, 0.0401, 0.8665], ["Ti", 0.0741, 0.4738, 0.5208], ["O", 0.881, 0.3789, 0.4341], ["O", 0.5343, 0.0375, 0.4604], ["O", 0.758, 0.9545, 0.962], ["O", 0.7506, 0.0409, 0.795], ["O", 0.9195, 0.546, 0.6661], ["O", 0.7738, 0.9662, 0.8729], ["O", 0.1993, 0.9965, 0.9617], ["O", 0.8244, 0.5874, 0.8365], ["O", 0.7815, 0.7969, 0.4593], ["Ti", 0.1172, 0.7724, 0.5172], ["O", 0.4181, 0.7189, 0.9142], ["O", 0.2952, 0.1402, 0.5449], ["O", 0.3787, 0.8782, 0.4319], ["O", 0.3777, 0.9525, 0.8853], ["O", 0.0775, 0.1232, 0.7115], ["Ti", 0.4268, 0.1029, 0.5015], ["Ti", 0.7073, 0.1313, 0.5085], ["O", 0.1451, 0.4217, 0.5797], ["O", 0.5057, 0.0173, 0.7562], ["O", 0.0331, 0.6409, 0.7949], ["Si", 0.8653, 0.8856, 0.4874], ["O", 0.3865, 0.4961, 0.8183], ["O", 0.7129, 0.5433, 0.9515], ["O", 0.6434, 0.687, 0.8783], ["O", 0.1693, 0.9012, 0.5473], ["O", 0.3971, 0.405, 0.5364], ["O", 0.948, 0.2931, 0.6676], ["Si", 0.9852, 0.1612, 0.913], ["O", 0.1457, 0.6277, 0.5447], ["O", 0.7474, 0.4037, 0.6903], ["O", 0.3382, 0.2044, 0.4644], ["O", 0.6481, 0.6598, 0.7029], ["O", 0.57, 0.0999, 0.9006], ["O", 0.1974, 0.7617, 0.4674], ["O", 0.1018, 0.8472, 0.7582], ["Si", 0.1158, 0.7009, 0.7591], ["O", 0.3966, 0.2704, 0.7645], ["O", 0.0178, 0.8261, 0.9584], ["Si", 0.6786, 0.3094, 0.7211], ["O", 0.0419, 0.2258, 0.9542], ["O", 0.8045, 0.4058, 0.6118], ["Si", 0.9153, 0.5509, 0.799], ["O", 0.6333, 0.6302, 0.4318], ["Si", 0.8734, 0.9331, 0.6798], ["O", 0.3834, 0.8754, 0.9914], ["Ti", 0.6305, 0.7795, 0.664], ["O", 0.32, 0.2275, 0.688], ["Si", 0.5039, 0.4935, 0.5179], ["Si", 0.0032, 0.6684, 0.6695], ["O", 0.7659, 0.1976, 0.7343], ["Ti", 0.0317, 0.2669, 0.8164], ["O", 0.4462, 0.2773, 0.9588], ["Si", 0.8401, 0.0924, 0.7595], ["O", 0.9527, 0.7977, 0.5149], ["O", 0.8754, 0.3822, 0.9841], ["O", 0.7777, 0.978, 0.5127], ["O", 0.9576, 0.15, 0.784], ["O", 0.4164, 0.9491, 0.5306], ["Ti", 0.7248, 0.0515, 0.9173], ["O", 0.328, 0.045, 0.6293], ["O", 0.5855, 0.7204, 0.6145], ["O", 0.1343, 0.1793, 0.6355], ["O", 0.458, 0.7767, 0.7611], ["O", 0.0475, 0.5317, 0.4665], ["O", 0.1309, 0.6281, 0.986], ["Ti", 0.7805, 0.3891, 0.5563], ["Si", 0.7092, 0.942, 0.8286], ["Si", 0.3895, 0.3893, 0.9315], ["O", 0.5497, 0.2655, 0.7012], ["O", 0.1947, 0.3102, 0.8141], ["O", 0.2823, 0.4552, 0.9584], ["Si", 0.8609, 0.4109, 0.6574], ["O", 0.2006, 0.4917, 0.6601], ["O", 0.1577, 0.3378, 0.5104], ["O", 0.5522, 0.1722, 0.5272], ["O", 0.3353, 0.3402, 0.8875], ["O", 0.735, 0.2049, 0.4598], ["Si", 0.1102, 0.9147, 0.9318], ["O", 0.8371, 0.1715, 0.9193], ["O", 0.1497, 0.912, 0.6738], ["Si", 0.3345, 0.808, 0.8877]]}, "structure_after_r2scan": {"lattice_angstrom": [[10.88, 0.0, 0.0], [0.0, 10.88, 0.0], [0.0, 0.0, 32.374]], "sites_fractional": [["Si", 0.0223, 0.0221, 0.4166], ["Si", 0.2455, 0.2059, 0.4223], ["Si", 0.9877, 0.4767, 0.4221], ["Si", 0.2671, 0.7797, 0.4213], ["Si", 0.4844, 0.9738, 0.4158], ["Si", 0.7806, 0.2733, 0.4171], ["Si", 0.5298, 0.5226, 0.4211], ["Si", 0.7335, 0.7273, 0.4156], ["Si", 0.138, 0.3684, 0.3841], ["Si", 0.3788, 0.1169, 0.3747], ["Si", 0.1261, 0.8753, 0.377], ["Si", 0.3741, 0.6251, 0.3828], ["Si", 0.6275, 0.3756, 0.379], ["Si", 0.881, 0.129, 0.376], ["Si", 0.6283, 0.8703, 0.3758], ["Si", 0.8829, 0.6194, 0.3787], ["Si", 0.0085, 0.2553, 0.3365], ["Si", 0.2491, 0.998, 0.334], ["Si", 0.0004, 0.7492, 0.3362], ["Si", 0.2514, 0.4991, 0.3389], ["Si", 0.5019, 0.2513, 0.3363], ["Si", 0.7518, 0.0018, 0.3359], ["Si", 0.4963, 0.7469, 0.3362], ["Si", 0.7517, 0.5001, 0.3359], ["Si", 0.125, 0.125, 0.2941], ["Si", 0.375, 0.375, 0.2941], ["Si", 0.125, 0.625, 0.2941], ["Si", 0.375, 0.875, 0.2941], ["Si", 0.625, 0.125, 0.2941], ["Si", 0.875, 0.375, 0.2941], ["Si", 0.625, 0.625, 0.2941], ["Si", 0.875, 0.875, 0.2941], ["Si", 0.0, 0.0, 0.252], ["Si", 0.25, 0.25, 0.252], ["Si", 0.0, 0.5, 0.252], ["Si", 0.25, 0.75, 0.252], ["Si", 0.5, 0.0, 0.252], ["Si", 0.75, 0.25, 0.252], ["Si", 0.5, 0.5, 0.252], ["Si", 0.75, 0.75, 0.252], ["Si", 0.125, 0.375, 0.21], ["Si", 0.375, 0.125, 0.21], ["Si", 0.125, 0.875, 0.21], ["Si", 0.375, 0.625, 0.21], ["Si", 0.625, 0.375, 0.21], ["Si", 0.875, 0.125, 0.21], ["Si", 0.625, 0.875, 0.21], ["Si", 0.875, 0.625, 0.21], ["Si", 0.0, 0.25, 0.168], ["Si", 0.25, 0.0, 0.168], ["Si", 0.0, 0.75, 0.168], ["Si", 0.25, 0.5, 0.168], ["Si", 0.5, 0.25, 0.168], ["Si", 0.75, 0.0, 0.168], ["Si", 0.5, 0.75, 0.168], ["Si", 0.75, 0.5, 0.168], ["Si", 0.125, 0.125, 0.126], ["Si", 0.375, 0.375, 0.126], ["Si", 0.125, 0.625, 0.126], ["Si", 0.375, 0.875, 0.126], ["Si", 0.625, 0.125, 0.126], ["Si", 0.875, 0.375, 0.126], ["Si", 0.625, 0.625, 0.126], ["Si", 0.875, 0.875, 0.126], ["Si", 0.9979, 0.0026, 0.0833], ["Si", 0.2458, 0.2525, 0.0825], ["Si", 0.9938, 0.5053, 0.0824], ["Si", 0.2531, 0.7459, 0.0862], ["Si", 0.4917, 0.0079, 0.0865], ["Si", 0.7478, 0.2527, 0.0832], ["Si", 0.5011, 0.4982, 0.0828], ["Si", 0.7523, 0.7496, 0.0833], ["Si", 0.1166, 0.3765, 0.0405], ["Si", 0.3689, 0.1247, 0.0405], ["Si", 0.1279, 0.8704, 0.0464], ["Si", 0.3738, 0.6234, 0.042], ["Si", 0.6254, 0.3771, 0.0385], ["Si", 0.8735, 0.1297, 0.0401], ["Si", 0.6186, 0.8816, 0.0487], ["Si", 0.8709, 0.6301, 0.0361], ["Si", 0.9707, 0.2783, 0.9969], ["Si", 0.2689, 0.9665, 0.0031], ["Si", 0.032, 0.7362, 0.0004], ["Si", 0.2248, 0.5211, 0.0014], ["Si", 0.5137, 0.2289, 0.9999], ["Si", 0.7167, 0.0213, 0.0062], ["Si", 0.4833, 0.7768, 0.0068], ["Si", 0.7632, 0.4856, 0.9933], ["Ti", 0.2717, 0.5516, 0.6966], ["Ti", 0.1816, 0.5434, 0.6034], ["Si", 0.463, 0.8758, 0.7283], ["O", 0.5082, 0.8427, 0.6815], ["Ti", 0.2627, 0.298, 0.5501], ["O", 0.8332, 0.5571, 0.7569], ["O", 0.6025, 0.6024, 0.7964], ["O", 0.3889, 0.4327, 0.7107], ["O", 0.0927, 0.6234, 0.7107], ["O", 0.6213, 0.1272, 0.9843], ["O", 0.0147, 0.2207, 0.8705], ["O", 0.3209, 0.2681, 0.6043], ["O", 0.2578, 0.6214, 0.7604], ["Si", 0.2767, 0.1672, 0.6365], ["Si", 0.4124, 0.2855, 0.7112], ["Si", 0.6902, 0.6741, 0.8314], ["Ti", 0.3948, 0.6439, 0.7981], ["O", 0.4923, 0.4667, 0.4661], ["O", 0.9352, 0.7764, 0.6824], ["O", 0.942, 0.4077, 0.8106], ["Ti", 0.1705, 0.9665, 0.7282], ["O", 0.3306, 0.9246, 0.7103], ["Ti", 0.447, 0.6792, 0.5819], ["O", 0.1804, 0.8202, 0.8993], ["Ti", 0.5659, 0.6266, 0.9259], ["O", 0.8683, 0.9604, 0.7312], ["O", 0.078, 0.6648, 0.6269], ["O", 0.6294, 0.4351, 0.5357], ["Ti", 0.4142, 0.0874, 0.7825], ["O", 0.9277, 0.0278, 0.6568], ["O", 0.5381, 0.992, 0.828], ["O", 0.7406, 0.8776, 0.6627], ["O", 0.5718, 0.7299, 0.9703], ["O", 0.7855, 0.2149, 0.543], ["Si", 0.0196, 0.1424, 0.6678], ["Ti", 0.3033, 0.9641, 0.5637], ["Ti", 0.3021, 0.8584, 0.6552], ["O", 0.1287, 0.1158, 0.4334], ["O", 0.9031, 0.4461, 0.5336], ["O", 0.3522, 0.8146, 0.5981], ["O", 0.3977, 0.1607, 0.8389], ["O", 0.9573, 0.9659, 0.4576], ["Ti", 0.6732, 0.5376, 0.7472], ["O", 0.486, 0.4815, 0.9188], ["O", 0.7016, 0.8102, 0.811], ["O", 0.3189, 0.6918, 0.6736], ["O", 0.6374, 0.3761, 0.7578], ["O", 0.2673, 0.0282, 0.7743], ["Ti", 0.3301, 0.3328, 0.8343], ["O", 0.0177, 0.01, 0.9083], ["O", 0.3483, 0.5621, 0.5995], ["O", 0.4758, 0.6209, 0.5304], ["O", 0.333, 0.7375, 0.8376], ["Si", 0.46, 0.0508, 0.8678], ["Ti", 0.0625, 0.4639, 0.5186], ["O", 0.8791, 0.3767, 0.4333], ["O", 0.5351, 0.0361, 0.4586], ["O", 0.7553, 0.9556, 0.9622], ["O", 0.7533, 0.0413, 0.7981], ["O", 0.9188, 0.528, 0.6661], ["O", 0.7306, 0.9556, 0.8748], ["O", 0.1954, 0.9893, 0.9596], ["O", 0.8245, 0.6101, 0.8343], ["O", 0.783, 0.7943, 0.4568], ["Ti", 0.113, 0.7584, 0.514], ["O", 0.4072, 0.7159, 0.9134], ["O", 0.2851, 0.1251, 0.5411], ["O", 0.3753, 0.8799, 0.4319], ["O", 0.3677, 0.9446, 0.8808], ["O", 0.0832, 0.1027, 0.7119], ["Ti", 0.4233, 0.0982, 0.4983], ["Ti", 0.7001, 0.1249, 0.5056], ["O", 0.1353, 0.4061, 0.5774], ["O", 0.5194, 0.9987, 0.7485], ["O", 0.0354, 0.6275, 0.7927], ["Si", 0.8644, 0.8834, 0.4851], ["O", 0.3861, 0.4802, 0.8163], ["O", 0.7017, 0.5392, 0.9518], ["O", 0.6283, 0.6773, 0.8754], ["O", 0.1698, 0.8829, 0.5449], ["O", 0.3871, 0.3919, 0.5327], ["O", 0.9492, 0.2749, 0.6694], ["Si", 0.9734, 0.1519, 0.9129], ["O", 0.1369, 0.6134, 0.5431], ["O", 0.7489, 0.3872, 0.6911], ["O", 0.3354, 0.2043, 0.463], ["O", 0.6438, 0.6319, 0.7019], ["O", 0.5466, 0.102, 0.903], ["O", 0.1976, 0.7519, 0.4653], ["O", 0.1126, 0.8302, 0.7556], ["Si", 0.1208, 0.6833, 0.757], ["O", 0.4023, 0.2406, 0.7598], ["O", 0.0128, 0.819, 0.9583], ["Si", 0.6758, 0.2882, 0.7192], ["O", 0.0277, 0.2178, 0.9541], ["O", 0.8051, 0.3841, 0.6125], ["Si", 0.9115, 0.5486, 0.7998], ["O", 0.6329, 0.627, 0.4318], ["Si", 0.8715, 0.9129, 0.6828], ["O", 0.3811, 0.8749, 0.9897], ["Ti", 0.6341, 0.7492, 0.6623], ["O", 0.3194, 0.2038, 0.6834], ["Si", 0.499, 0.4777, 0.5159], ["Si", 0.0028, 0.6504, 0.6691], ["O", 0.7621, 0.1748, 0.7312], ["Ti", 0.0221, 0.2635, 0.8174], ["O", 0.4403, 0.2777, 0.9588], ["Si", 0.8394, 0.0805, 0.76], ["O", 0.9507, 0.7942, 0.513], ["O", 0.8698, 0.3815, 0.9822], ["O", 0.7727, 0.9731, 0.5102], ["O", 0.9555, 0.1492, 0.7819], ["O", 0.4165, 0.9411, 0.5264], ["Ti", 0.7041, 0.0516, 0.9199], ["O", 0.3243, 0.0268, 0.6244], ["O", 0.5878, 0.6891, 0.6131], ["O", 0.1274, 0.1562, 0.6343], ["O", 0.4556, 0.7625, 0.7595], ["O", 0.04, 0.5302, 0.466], ["O", 0.1273, 0.6267, 0.9863], ["Ti", 0.7737, 0.3735, 0.5567], ["Si", 0.6845, 0.9476, 0.8278], ["Si", 0.3798, 0.3892, 0.9324], ["O", 0.5506, 0.2481, 0.6962], ["O", 0.1832, 0.3046, 0.8109], ["O", 0.2749, 0.4556, 0.9593], ["Si", 0.8618, 0.3919, 0.658], ["O", 0.1938, 0.4729, 0.6573], ["O", 0.1454, 0.3266, 0.5074], ["O", 0.5458, 0.1667, 0.5256], ["O", 0.3156, 0.3404, 0.8893], ["O", 0.7312, 0.2049, 0.4586], ["Si", 0.1026, 0.9073, 0.9311], ["O", 0.8242, 0.1636, 0.9148], ["O", 0.1533, 0.8953, 0.6717], ["Si", 0.3238, 0.8002, 0.8856]]}, "definitions": "The barrier for holes is the channel's valence edge less the insulator's, and that for electrons is the insulator's conduction edge less the channel's. By our own rule, the glass's valence edge passes over one filled level for every 20 anions, which in oxides usually puts it 0.2 to 0.7 eV under the highest, and with nitrogen can put it further. Its conduction edge passes over up to as many empty levels that are spread over fewer than ten atoms.", "notes_on_the_results": {"why_null": "Most of this design's stacks have no gap, so charge can cross their interfaces and pin the line-up. The mean barriers are left null, as are those of each stack with no gap."}, "run_times": ["r²SCAN and HSE06 on the channel's crystal in our DFT code (8 atoms): 26 s on 16 vCPUs (Intel Xeon).", "melt, quench and vibrations of the glass with PET-MAD, 6 runs (108 atoms): 1,523 to 1,794 s each on 4 vCPUs (AMD EPYC).", "r²SCAN relaxation of the glass in our DFT code, 6 runs (108 atoms): 120 to 545 s each on 16 vCPUs (AMD EPYC, Intel Xeon).", "levels of the glass in our DFT code, once with HSE06 and twice with dielectric-dependent PBE0, 6 runs (108 atoms): 301 to 599 s each on 16 vCPUs (AMD EPYC, Intel Xeon).", "melt and quench of the insulator on the channel with PET-MAD, 10 runs (224 atoms): 562 to 3,390 s each on 16 vCPUs (AMD EPYC, Intel Xeon).", "r²SCAN relaxation of the stack in our DFT code, 10 runs (224 atoms): 168 to 427 s each on 16 vCPUs (AMD EPYC, Intel Xeon)."]}